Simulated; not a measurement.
{"formula": "K2Se5", "space_group": "P2_12_12_1", "property": "electric field gradients and quadrupole couplings", "method": {"name": "r²SCAN+rVV10", "program": "dft", "known_error": "In our tests on 74 crystals, 83 quadrupole couplings of various elements lay typically 10% from the measured ones, and within 25% four times in five, though small ones can be far off."}, "notes": ["The gradients are for atoms at rest. Vzz is the tensor's principal value of largest size. A coupling is the size of eQVzz/h, for the isotope's tabulated quadrupole moment Q (Stone, IAEA, INDC(NDS)-0833, 2021). A site's number counts its element's sites in the structure's order."], "caution": "Some of these results are doubtful; see the notes after them.", "structure": {"cell": {"a": 6.629, "b": 6.959, "c": 17.602}, "sites": [["K", "4a", 0.0936, 0.2427, 0.16], ["K", "4a", 0.1161, 0.414, 0.5071], ["Se", "4a", 0.0341, 0.6218, 0.7929], ["Se", "4a", 0.0815, 0.7452, 0.1651], ["Se", "4a", 0.0818, 0.3541, 0.875], ["Se", "4a", 0.098, 0.923, 0.5136], ["Se", "4a", 0.2442, 0.8631, 0.8479]], "relaxed_in": "r²SCAN+rVV10", "starting_structure": "a calculated one from the Materials Project"}, "values": {"sites": {"K1": {"Vzz_1e21_V_per_m2": 0.97, "asymmetry": 0.84, "Vzz_axis": "at 87° to its shortest bond (to Se)", "isotope": "39K", "quadrupole_coupling_size_MHz": 1.41, "highest_NQR_line_MHz": 0.785}, "K2": {"Vzz_1e21_V_per_m2": 1.01, "asymmetry": 0.39, "Vzz_axis": "at 68° to its shortest bond (to Se)", "isotope": "39K", "quadrupole_coupling_size_MHz": 1.47, "highest_NQR_line_MHz": 0.752}, "Se1": {"Vzz_1e21_V_per_m2": -56.4, "asymmetry": 0.34}, "Se2": {"Vzz_1e21_V_per_m2": 67.0, "asymmetry": 0.14}, "Se3": {"Vzz_1e21_V_per_m2": -52.1, "asymmetry": 0.47}, "Se4": {"Vzz_1e21_V_per_m2": 63.4, "asymmetry": 0.16}, "Se5": {"Vzz_1e21_V_per_m2": -48.9, "asymmetry": 0.57}}}, "ground_state": {"method": "r²SCAN+rVV10", "program": "dft", "energy_above_hull_meV_per_atom": 8, "magnetic_order": "none"}, "notes_on_the_results": {"notes": ["Where the asymmetry is near 1, Vzz's sign and axis say little.", "The remaining notes are on the crystal's structure and ground state.", "The crystal lies 8 meV per atom above another structure of this formula, one from Alexandria in space group C2/m.", "At its size, the gap in r²SCAN+rVV10 is typically 20 to 40% too narrow, by our tests, and can be under half the real one."]}, "run_times": {"this_property": ["r²SCAN+rVV10 single point with electric field gradients (28 atoms, 60 k-points): 33 s on 16 vCPUs (AMD EPYC)."]}}